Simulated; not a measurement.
{"formula": "LiCaTa2O6F", "space_group": "Imma", "property": "electric field gradients and quadrupole couplings", "method": {"name": "r²SCAN", "program": "dft", "known_error": "In our tests on 74 crystals, 83 quadrupole couplings of various elements lay typically 10% from the measured ones, and within 25% four times in five, though small ones can be far off."}, "notes": ["The gradients are for atoms at rest. Vzz is the tensor's principal value of largest size. A coupling is the size of eQVzz/h, for the isotope's tabulated quadrupole moment Q (Stone, IAEA, INDC(NDS)-0833, 2021). A site's number counts its element's sites in the structure's order.", "Spin–orbit coupling is left out, which can move the gradients at and beside Ta. In our tests it moved some heavy elements' by next to nothing, and Bi's in Bi₂Se₃ by over half.", "The remaining notes are on the crystal's structure and ground state.", "In a wide-gap oxide of Ti, V, Nb, Ta, Mo or W, the gap in r²SCAN is typically 0 to 15% below the measured edge of absorption, by our tests."], "caution": "Some of these results are doubtful; see the notes after them.", "values": {"sites": {"Li": {"Vzz_1e21_V_per_m2": -0.093, "asymmetry": 0.21, "Vzz_axis": "towards a neighbouring F", "isotope": "7Li", "quadrupole_coupling_size_MHz": 0.09, "highest_NQR_line_MHz": 0.045}, "Ca": {"Vzz_1e21_V_per_m2": -2.28, "asymmetry": 0.21, "isotope": "43Ca", "quadrupole_coupling_size_MHz": 2.25, "highest_NQR_line_MHz": 0.48}, "Ta1": {"Vzz_1e21_V_per_m2": 11.4, "asymmetry": 0.2, "isotope": "181Ta", "quadrupole_coupling_size_MHz": 872, "highest_NQR_line_MHz": 186}, "Ta2": {"Vzz_1e21_V_per_m2": 18.4, "asymmetry": 0.1, "isotope": "181Ta", "quadrupole_coupling_size_MHz": 1408, "highest_NQR_line_MHz": 301}, "O1": {"Vzz_1e21_V_per_m2": -0.7, "asymmetry": 0.61, "isotope": "17O", "quadrupole_coupling_size_MHz": 0.436, "highest_NQR_line_MHz": 0.123}, "O2": {"Vzz_1e21_V_per_m2": -0.97, "asymmetry": 0.59, "isotope": "17O", "quadrupole_coupling_size_MHz": 0.603, "highest_NQR_line_MHz": 0.171}, "O3": {"Vzz_1e21_V_per_m2": -1.19, "asymmetry": 0.34, "isotope": "17O", "quadrupole_coupling_size_MHz": 0.734, "highest_NQR_line_MHz": 0.216}, "F": {"Vzz_1e21_V_per_m2": -0.54, "asymmetry": 0.94}}}, "structure": {"cell": {"a": 7.282, "b": 7.383, "c": 10.339}, "sites": [["Li", "4c", 0.25, 0.25, 0.25], ["Ca", "4a", 0, 0, 0], ["Ta", "4b", 0, 0, 0.5], ["Ta", "4d", 0.25, 0.25, 0.75], ["O", "4e", 0, 0.25, 0.4349], ["O", "4e", 0, 0.25, 0.8244], ["O", "16j", 0.1979, 0.058, 0.6237], ["F", "4e", 0, 0.25, 0.1316]], "relaxed_in": "r²SCAN", "starting_structure": "a calculated one from the Materials Project"}, "ground_state": {"method": "r²SCAN", "program": "dft", "energy_above_hull_meV_per_atom": 40, "magnetic_order": "none"}, "notes_on_the_results": {"notes": ["Where the asymmetry is near 1, Vzz's sign and axis say little."]}, "run_times": {"this_property": ["r²SCAN single point with electric field gradients (22 atoms, 5×5×5 k-mesh): 28 s on 4 vCPUs (Intel Xeon)."]}}